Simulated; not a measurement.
{"formula": "RhSbTe4", "space_group": "P2/m", "property": "relaxed structure and formation energy", "method": {"name": "r²SCAN+rVV10", "program": "dft", "known_error": "On layered crystals in our tests, it missed measured formation enthalpies by 0.08 eV per atom and volumes by 1.9% on average. Its competing phases and elements may have used any of our builds. Put on one zero, their energies agreed within 0.13 meV per atom in nine of ten, but about one magnetic run in fifty ended in another state."}, "notes": ["A learned potential took the relaxation's first steps, and DFT finished it. No distortion of lower symmetry was looked for, except any that an order of spins or orbitals brings, so the crystal may be unstable against one.", "The values with spin–orbit coupling rest on a further run, with no atom moved. All the others leave it out.", "The hull is built from a list of measured and predicted phases of these elements, in the same method. Most of those were relaxed by a learned potential and then loosely by DFT, which in a few left the potential's cell as it was.", "In our tests the cohesive energies of 22 transition metals missed by 0.4 eV per atom on average, and a compound carries its elements' errors in proportion.", "The states at the Fermi level are averaged over about 0.1 eV.", "A label such as Te1 counts that element's sites, in the structure's order.", "The formation energy is relative to fcc Rh, rhombohedral Sb and trigonal Te.", "Our list of phases has no other structure of this formula, so none was compared."], "values": {"formation_energy_eV_per_atom": -0.256, "energy_above_hull_meV_per_atom": 48, "cohesive_energy_eV_per_atom": 3.36, "band_gap_eV": 0.0, "states_at_fermi_level_per_eV_per_atom": 0.42, "unenhanced_sommerfeld_coefficient_mJ_per_K2_per_mol_of_atoms": 0.99, "density_g_per_cm3": 7.46, "volume_Å3_per_atom": 27.27, "magnetic_order": "none", "formation_energy_with_spin_orbit_eV_per_atom": -0.252, "band_gap_with_spin_orbit_eV": 0.0, "states_at_fermi_level_with_spin_orbit_per_eV_per_atom": 0.41, "dimensions_of_bonding": 2, "is_polar": false, "nearest_neighbours_Å": {"Rh–Te": 2.68, "Sb–Te": 2.98}, "neighbours": {"Rh": "6 Te (2 at 2.68 and 4 at 2.69 Å) [RhTe₆ octahedron, angles 81 to 99°]", "Sb": "6 Te (4 at 2.98 and 2 at 2.99 Å) [SbTe₆ octahedron, angles 79 to 101°]", "Te1": "1 Rh at 2.68 Å and 2 Sb at 2.98 Å", "Te2": "2 Rh at 2.69 Å (99° apart) and 1 Sb at 2.99 Å"}, "lowest_mixture_of_other_formulas": [{"formula": "Rh3Te8", "space_group": "R-3", "share_of_atoms": 0.579, "formation_energy_eV_per_atom": -0.411, "structure_is_from": "the Materials Project"}, {"formula": "Sb2Te3", "space_group": "R-3m", "share_of_atoms": 0.395, "formation_energy_eV_per_atom": -0.128, "structure_is_from": "the Materials Project"}, {"formula": "RhSbTe", "space_group": "P2_13", "share_of_atoms": 0.026, "formation_energy_eV_per_atom": -0.57, "structure_is_from": "the Materials Project"}], "energy_above_that_mixture_meV_per_atom": 48}, "structure": {"cell": {"a": 5.509, "b": 4.078, "c": 7.287, "beta": 91.95}, "sites": [["Rh", "1a", 0, 0, 0], ["Sb", "1f", 0, 0.5, 0.5], ["Te", "2m", 0.2879, 0, 0.3031], ["Te", "2n", 0.2596, 0.5, 0.8666]], "relaxed_in": "r²SCAN+rVV10", "before_relaxation": {"source": "a calculated one from the Alexandria database", "space_group": "P2/m", "cell": {"a": 5.521, "b": 4.131, "c": 7.386, "beta": 91.75}, "sites": [["Rh", "1a", 0, 0, 0], ["Sb", "1f", 0, 0.5, 0.5], ["Te", "2m", 0.2882, 0, 0.3003], ["Te", "2n", 0.2599, 0.5, 0.8677]]}}, "notes_on_the_results": {"notes": ["Through its 6 Te, Rh shares edges with 2 Rh and 4 Sb. Through its 6 Te, Sb shares edges with 4 Rh and 2 Sb.", "The strongest bonds, judged by their lengths, form layers, and the shortest contact between those is Te–Te at 3.23 Å.", "No lower state came from starting with parallel or opposed spins."]}, "run_times": {"relaxation_and_ground_state": ["The learned potential PET-MAD, first guess at the structure, which DFT may not use (6 atoms): 18 s on 4 vCPUs (Intel Xeon).", "r²SCAN+rVV10 single point, 6 runs (6 atoms): from 8 s (200 k-points, light settings) to 14 s (60 k-points, spin-polarised) on 4 vCPUs (AMD EPYC), summing to 67 s.", "r²SCAN+rVV10 single point, 8 runs (spin-polarised, light settings): from 4 s (6 atoms, 200 k-points) to 10 s (12 atoms, 120 k-points) on 16 vCPUs (AMD EPYC), summing to 64 s.", "r²SCAN+rVV10 relaxation, 3 runs (6 atoms): from 13 s (240 k-points, 5 steps) to 20 s (540 k-points, 6 steps) on 16 vCPUs (AMD EPYC), summing to 51 s.", "r²SCAN+rVV10 single point with band energies (6 atoms, 280 k-points, bands at 388 k-points): 9 s on 16 vCPUs (AMD EPYC).", "r²SCAN+rVV10 single point with density of states (6 atoms, 120 k-points, 960-point k-mesh for the density of states): 11 s on 16 vCPUs (AMD EPYC).", "r²SCAN+rVV10+SOC single point with density of states (6 atoms, 120 k-points, 960-point k-mesh for the density of states): 23 s on 16 vCPUs (AMD EPYC).", "Together these used 48 vCPU-minutes."]}}